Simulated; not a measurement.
{"formula": "ZnMnGa4Se8", "space_group": "P-4", "property": "band gap", "method": {"name": "HSE06, without phonons or spin–orbit coupling", "program": "dft", "known_error": "In our tests on eight chalcogenides of divalent manganese, HSE06 missed the measured gap by 0.3 eV on average, and was about 1 eV too narrow in the one oxide."}, "notes": ["Whether the gap is direct is judged in the zone of the magnetic cell, which is twice as large as the crystal's primitive cell and folds its bands.", "Excitations within a partly filled d shell can absorb light far below this gap.", "The remaining notes are on the crystal's structure and ground state.", "r²SCAN+rVV10 can choose the wrong magnetic order, or give one to a crystal that really has none."], "values": {"band_gap_eV": 2.62, "gap_type": "direct", "least_direct_gap_eV": 2.62}, "structure": {"cell": {"a": 5.584, "c": 10.842}, "sites": [["Zn", "1a", 0, 0, 0], ["Mn", "1d", 0.5, 0.5, 0.5], ["Ga", "1b", 0, 0, 0.5], ["Ga", "1c", 0.5, 0.5, 0], ["Ga", "2g", 0, 0.5, 0.2478], ["Se", "4h", 0.2309, 0.2527, 0.6359], ["Se", "4h", 0.2423, 0.7345, 0.8678]], "relaxed_in": "r²SCAN+rVV10", "starting_structure": "a calculated one from the Materials Project"}, "ground_state": {"method": "r²SCAN+rVV10", "program": "dft", "energy_above_hull_meV_per_atom": 1, "band_gap_eV": 2.0, "magnetic_order": "antiferromagnetic"}, "run_times": {"this_property": ["HSE06 single point with band energies (28 atoms, 12 k-points, bands at 4 k-points, spin-polarised): 3.2 min on 32 vCPUs (AMD EPYC)."]}}